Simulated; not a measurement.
{"material": "amorphous P₀.₇Sn₀.₃O₂.₃₅ on InP", "family": "amorphous insulators on silicon, germanium and other cubic channels", "design": {"channel": "InP", "host": "P", "guest": "Sn", "share": 0.3, "nitrogen": 0}, "what": "one cell of amorphous P₀.₇Sn₀.₃O₂.₃₅", "formula": "Sn10O80P24", "method": "Quenched from the melt with the learned potential PET-MAD, which also gave the vibrations, and relaxed with its cell in r²SCAN (our DFT code). The gap with vibrations is from one snapshot, so its difference from the gap at rest is noisy. A gap is at Γ. It passes over one filled level for every 20 anions, and up to as many empty ones that are spread over fewer than ten atoms. The optical permittivity is from r²SCAN in VASP.", "check_against_measurements": {"summary": "This method failed its check, against internal photoemission from one group on 12 channels and photoemission from seven groups on silicon. Between channels, a change in the insulator's conduction edge over the channel's valence edge was 0.68 eV off (root mean square), where 0.5 was allowed and predicting no change gives 0.70. A change of insulator was 0.69 eV off for electrons, against 0.64, and 0.87 for holes, against 0.92. Without silica, both were about twice as far off as predicting no change. Against internal photoemission, the conduction edges of insulators other than silica lay 0.5 eV too low on silicon, on average, and 0.5 eV too high on germanium. Barriers for holes were 0.7 eV too high on average, and Al₂O₃'s and HfO₂'s on silicon 0.9 to 2.3 eV too high. Nine of the alloy channels weren't compared, SiGe among them. The channel's gap, which the barrier for electrons subtracts, is unchecked, as are the density, the permittivity and the bonds.", "properties": {}}, "caveats": ["By our own rule, a cell is partly crystallised if its cations' strongest Bragg peak is over half a perfect crystal's. Glassy ones have 0.15 to 0.4 of it, and some lie between.", "The hybrid's gaps of these glasses can miss those of real films by about 2 eV either way. Silica's is 9.9 eV against a measured 8.9 (Afanas'ev and Stesmans, 2000)."], "quench_ps": 14.4, "partly_crystallised": false, "density_g_cm3": 2.628, "optical_permittivity_zz": 2.163, "gap_ev": {"r2scan": 2.759, "hse06": 3.9, "dielectric_dependent_pbe0": 6.899, "dielectric_dependent_pbe0_with_vibrations": 6.674}, "cations": {"P": {"anions_around": 4.0, "median_bond_angstrom": 1.548}, "Sn": {"anions_around": 5.8, "median_bond_angstrom": 2.059}}, "largest_force_left_ev_angstrom": 0.028, "structure_from_learned_potential": {"lattice_angstrom": [[12.718, 0.0, 0.0], [0.0, 12.718, 0.0], [0.0, 0.0, 12.718]], "sites_fractional": [["O", 0.496, 0.0258, 0.5518], ["O", 0.524, 0.1243, 0.3766], ["O", 0.7223, 0.9132, 0.0694], ["P", 0.0206, 0.4573, 0.046], ["O", 0.9318, 0.0649, 0.3499], ["O", 0.5942, 0.9227, 0.9254], ["P", 0.8116, 0.0662, 0.3155], ["O", 0.8481, 0.5843, 0.2256], ["O", 0.7957, 0.1745, 0.2509], ["O", 0.0946, 0.1621, 0.5529], ["O", 0.1281, 0.4536, 0.2972], ["O", 0.451, 0.5691, 0.8021], ["O", 0.2564, 0.55, 0.9658], ["O", 0.7415, 0.0499, 0.4028], ["O", 0.0209, 0.3734, 0.1344], ["Sn", 0.7013, 0.5269, 0.2382], ["P", 0.6772, 0.8461, 0.9734], ["O", 0.9811, 0.172, 0.7156], ["O", 0.7612, 0.3683, 0.2081], ["Sn", 0.3523, 0.6527, 0.9003], ["O", 0.0395, 0.9774, 0.2117], ["P", 0.5978, 0.6994, 0.4107], ["P", 0.0405, 0.0681, 0.2866], ["P", 0.5893, 0.634, 0.0121], ["O", 0.0618, 0.5634, 0.0911], ["O", 0.4201, 0.9241, 0.0094], ["O", 0.2181, 0.0331, 0.0834], ["O", 0.2221, 0.2719, 0.3366], ["P", 0.4596, 0.1133, 0.4695], ["O", 0.1087, 0.8241, 0.0914], ["O", 0.6122, 0.4063, 0.5151], ["O", 0.155, 0.5932, 0.4321], ["P", 0.3449, 0.8606, 0.9339], ["O", 0.166, 0.7934, 0.4018], ["O", 0.3925, 0.1728, 0.716], ["O", 0.2685, 0.9372, 0.8812], ["Sn", 0.0689, 0.9661, 0.0464], ["O", 0.3412, 0.9767, 0.6743], ["P", 0.506, 0.0077, 0.9652], ["O", 0.4474, 0.5088, 0.5613], ["O", 0.3416, 0.087, 0.4547], ["P", 0.835, 0.9185, 0.122], ["O", 0.966, 0.7227, 0.9543], ["O", 0.2093, 0.2357, 0.0999], ["O", 0.468, 0.7107, 0.4181], ["Sn", 0.0078, 0.7126, 0.106], ["P", 0.1167, 0.431, 0.6063], ["P", 0.1787, 0.7111, 0.4792], ["P", 0.3858, 0.2527, 0.6291], ["O", 0.2832, 0.261, 0.5683], ["O", 0.2696, 0.6272, 0.7448], ["O", 0.1808, 0.1485, 0.7308], ["Sn", 0.3499, 0.4947, 0.7014], ["O", 0.2317, 0.4623, 0.5992], ["P", 0.9109, 0.6381, 0.3175], ["Sn", 0.2109, 0.1712, 0.4505], ["O", 0.9851, 0.7509, 0.7621], ["O", 0.6368, 0.6074, 0.9065], ["O", 0.2699, 0.1588, 0.9329], ["O", 0.5257, 0.8892, 0.6871], ["O", 0.9689, 0.54, 0.3842], ["O", 0.6462, 0.7939, 0.4514], ["O", 0.0073, 0.6854, 0.2613], ["O", 0.4617, 0.6987, 0.6199], ["P", 0.0849, 0.1906, 0.6715], ["P", 0.1845, 0.4797, 0.8969], ["O", 0.617, 0.5295, 0.6695], ["O", 0.4589, 0.0475, 0.863], ["O", 0.0955, 0.5384, 0.8435], ["O", 0.4105, 0.7972, 0.8506], ["O", 0.1238, 0.7183, 0.5845], ["O", 0.8509, 0.7003, 0.3922], ["O", 0.0301, 0.9042, 0.896], ["P", 0.8071, 0.2941, 0.2909], ["O", 0.0801, 0.1191, 0.9911], ["Sn", 0.1256, 0.301, 0.221], ["O", 0.6391, 0.5678, 0.0995], ["O", 0.8039, 0.9794, 0.2253], ["O", 0.6203, 0.6556, 0.3018], ["O", 0.8719, 0.8085, 0.1457], ["O", 0.5459, 0.078, 0.0453], ["O", 0.7522, 0.4851, 0.3937], ["O", 0.2545, 0.4182, 0.8208], ["O", 0.3963, 0.8606, 0.53], ["Sn", 0.5793, 0.6703, 0.7573], ["O", 0.4693, 0.2185, 0.5426], ["O", 0.912, 0.3141, 0.3343], ["P", 0.4436, 0.9389, 0.6241], ["O", 0.9052, 0.9833, 0.0527], ["Sn", 0.3087, 0.074, 0.8034], ["O", 0.3012, 0.6871, 0.5077], ["O", 0.124, 0.4103, 0.9791], ["O", 0.5861, 0.4321, 0.3165], ["O", 0.2972, 0.7726, 0.9992], ["O", 0.9217, 0.4627, 0.9883], ["P", 0.0833, 0.502, 0.3936], ["P", 0.5655, 0.5144, 0.5641], ["Sn", 0.1102, 0.6505, 0.7299], ["P", 0.1961, 0.1392, 0.0273], ["O", 0.7508, 0.807, 0.8955], ["P", 0.0294, 0.7865, 0.8716], ["O", 0.4698, 0.6281, 0.0144], ["O", 0.7159, 0.2929, 0.3873], ["O", 0.1444, 0.7458, 0.8588], ["O", 0.6149, 0.757, 0.0369], ["O", 0.0376, 0.1718, 0.2264], ["O", 0.0504, 0.5213, 0.6459], ["O", 0.4203, 0.355, 0.6798], ["P", 0.4107, 0.7396, 0.5238], ["O", 0.0971, 0.3268, 0.663], ["O", 0.6102, 0.5996, 0.4888], ["P", 0.6652, 0.4036, 0.4028], ["O", 0.0819, 0.4161, 0.4848], ["O", 0.1277, 0.0621, 0.3674]]}, "structure_after_r2scan": {"lattice_angstrom": [[12.906, 1.109, -0.56], [1.109, 12.923, -0.258], [-0.56, -0.258, 12.282]], "sites_fractional": [["O", 0.5243, 0.9579, 0.5614], ["O", 0.5504, 0.0866, 0.418], ["O", 0.7081, 0.9384, 0.0945], ["P", 0.0398, 0.4547, 0.0146], ["O", 0.9655, 0.0644, 0.3632], ["O", 0.5635, 0.9573, 0.9512], ["P", 0.8445, 0.0941, 0.3273], ["O", 0.8409, 0.5936, 0.2228], ["O", 0.8368, 0.1965, 0.2511], ["O", 0.0964, 0.2055, 0.504], ["O", 0.1264, 0.4537, 0.2832], ["O", 0.4658, 0.5565, 0.8142], ["O", 0.2755, 0.5484, 0.9887], ["O", 0.7782, 0.1107, 0.4161], ["O", 0.0225, 0.3808, 0.1041], ["Sn", 0.7065, 0.5451, 0.2369], ["P", 0.6607, 0.8753, 0.9933], ["O", 0.9865, 0.2137, 0.6699], ["O", 0.7862, 0.3886, 0.2015], ["Sn", 0.3488, 0.642, 0.9126], ["O", 0.0566, 0.9664, 0.2124], ["P", 0.5661, 0.6866, 0.4133], ["P", 0.0658, 0.0556, 0.292], ["P", 0.5906, 0.672, 0.0098], ["O", 0.0565, 0.5621, 0.0666], ["O", 0.4039, 0.9037, 0.9961], ["O", 0.1946, 0.0076, 0.0409], ["O", 0.2269, 0.2549, 0.3222], ["P", 0.4827, 0.0679, 0.4989], ["O", 0.098, 0.8066, 0.0855], ["O", 0.6549, 0.4188, 0.5221], ["O", 0.1604, 0.5925, 0.4286], ["P", 0.333, 0.8559, 0.9062], ["O", 0.0721, 0.7889, 0.4158], ["O", 0.3575, 0.1934, 0.753], ["O", 0.2621, 0.9352, 0.8354], ["Sn", 0.0497, 0.9536, 0.0412], ["O", 0.4027, 0.9854, 0.714], ["P", 0.4582, 0.0074, 0.0113], ["O", 0.4709, 0.4754, 0.5889], ["O", 0.3667, 0.0579, 0.4659], ["P", 0.8294, 0.9344, 0.1338], ["O", 0.9392, 0.7371, 0.9413], ["O", 0.1758, 0.2055, 0.092], ["O", 0.4406, 0.7402, 0.4096], ["Sn", 0.9997, 0.7133, 0.0964], ["P", 0.134, 0.4325, 0.6028], ["P", 0.1474, 0.7139, 0.4771], ["P", 0.3931, 0.2293, 0.6499], ["O", 0.3085, 0.2502, 0.5556], ["O", 0.2767, 0.611, 0.7609], ["O", 0.1832, 0.1273, 0.6707], ["Sn", 0.371, 0.4683, 0.7211], ["O", 0.2456, 0.4554, 0.6157], ["P", 0.9077, 0.6512, 0.311], ["Sn", 0.2336, 0.1602, 0.4391], ["O", 0.9745, 0.7473, 0.7437], ["O", 0.6185, 0.6632, 0.8906], ["O", 0.1752, 0.1507, 0.8983], ["O", 0.5377, 0.8182, 0.6925], ["O", 0.9745, 0.5553, 0.3899], ["O", 0.6277, 0.7431, 0.4911], ["O", 0.0013, 0.6693, 0.2494], ["O", 0.4145, 0.6784, 0.6042], ["P", 0.0881, 0.2106, 0.6291], ["P", 0.2218, 0.4684, 0.9132], ["O", 0.6186, 0.5739, 0.6569], ["O", 0.397, 0.0837, 0.9304], ["O", 0.1327, 0.5157, 0.8332], ["O", 0.4035, 0.774, 0.8324], ["O", 0.1512, 0.7081, 0.5994], ["O", 0.8486, 0.7295, 0.3792], ["O", 0.0058, 0.8996, 0.8843], ["P", 0.8492, 0.314, 0.2839], ["O", 0.0259, 0.1111, 0.003], ["Sn", 0.1052, 0.2933, 0.2179], ["O", 0.6615, 0.5911, 0.0816], ["O", 0.8179, 0.005, 0.2413], ["O", 0.5899, 0.6615, 0.295], ["O", 0.8725, 0.8215, 0.1553], ["O", 0.4797, 0.0356, 0.125], ["O", 0.7568, 0.5238, 0.4084], ["O", 0.3111, 0.4041, 0.8518], ["O", 0.3704, 0.8637, 0.5596], ["Sn", 0.524, 0.6774, 0.7499], ["O", 0.4845, 0.146, 0.6051], ["O", 0.9604, 0.3296, 0.3091], ["P", 0.4611, 0.9077, 0.6403], ["O", 0.885, 0.9846, 0.0547], ["Sn", 0.2842, 0.0843, 0.8033], ["O", 0.2669, 0.7348, 0.4574], ["O", 0.1676, 0.4061, 0.9903], ["O", 0.6227, 0.4373, 0.3104], ["O", 0.2803, 0.7836, 0.968], ["O", 0.9652, 0.4533, 0.9192], ["P", 0.0916, 0.5071, 0.3855], ["P", 0.5679, 0.5131, 0.5638], ["Sn", 0.1123, 0.6398, 0.7323], ["P", 0.1436, 0.1223, 0.0105], ["O", 0.7299, 0.836, 0.9098], ["P", 0.0062, 0.7823, 0.8631], ["O", 0.4764, 0.6632, 0.0215], ["O", 0.79, 0.3283, 0.3977], ["O", 0.1223, 0.723, 0.8741], ["O", 0.6122, 0.7863, 0.0524], ["O", 0.0516, 0.1574, 0.2341], ["O", 0.0558, 0.5286, 0.6327], ["O", 0.4444, 0.3237, 0.6861], ["P", 0.3744, 0.7495, 0.5112], ["O", 0.1241, 0.3316, 0.6576], ["O", 0.5441, 0.5766, 0.4573], ["P", 0.7036, 0.4284, 0.409], ["O", 0.1097, 0.4189, 0.4746], ["O", 0.1641, 0.0383, 0.3717]]}, "run_times": ["r²SCAN and HSE06 on the channel's crystal in our DFT code (8 atoms): 28 s on 16 vCPUs (AMD EPYC).", "melt, quench and vibrations of the glass with PET-MAD, 6 runs (114 atoms): 1,634 to 2,052 s each on 4 vCPUs (AMD EPYC, Intel Xeon).", "r²SCAN relaxation of the glass in our DFT code, 6 runs (114 atoms): 377 to 1,208 s each on 16 vCPUs (AMD EPYC, Intel Xeon).", "levels of the glass in our DFT code, once with HSE06 and twice with dielectric-dependent PBE0, 6 runs (114 atoms): 309 to 858 s each on 16 vCPUs (AMD EPYC, Intel Xeon).", "melt and quench of the insulator on the channel with PET-MAD, 10 runs (254 atoms): 630 to 1,626 s each on 16 vCPUs (AMD EPYC, Intel Xeon).", "r²SCAN relaxation of the stack in our DFT code, 10 runs (254 atoms): 309 to 1,168 s each on 16 vCPUs (AMD EPYC, Intel Xeon)."]}